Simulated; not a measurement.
{"formula": "Ra3EuTa2O9", "space_group": "P-3m1", "property": "electric field gradients and quadrupole couplings", "method": {"name": "r²SCAN", "program": "dft", "known_error": "In our tests on 74 crystals, none a known magnet or with a U, 83 quadrupole couplings lay typically 10% from the measured ones, but small ones can be far off, and in four salts with nearly degenerate d orbitals Fe's Mössbauer splittings were mostly 1.6 to 3 times too large."}, "notes": ["The gradients are for atoms at rest. Vzz is the tensor's principal value of largest size. A coupling is the size of eQVzz/h, for the isotope's tabulated quadrupole moment Q (Stone, IAEA, INDC(NDS)-0833, 2021). A site's number counts its element's sites in the structure's order.", "Spin–orbit coupling is left out, which can move the gradients at and beside Eu and Ta. In our tests it moved some heavy elements' by next to nothing, and Bi's in Bi₂Se₃ by over half.", "We haven't compared a gradient at Eu with measurement, so the known error doesn't cover it.", "We haven't compared a gradient at Ra1 and Ra2 with measurement, so the known error doesn't cover it.", "The gradients are those of the magnetic state, whose order, uneven filling of the orbitals or slight distortion can give a site a gradient or an asymmetry that the structure's symmetry forbids. Where it makes a site's atoms differ, the largest is given. An NQR line leaves out the hyperfine field of that order, which would split it.", "The remaining notes are on the crystal's structure and ground state.", "Nearly all the compounds of Ra from which the hull is built are copies of like elements' compounds, so a missing competing phase is likelier than usual.", "r²SCAN can make the volume of a compound of divalent Eu 5% too small.", "r²SCAN can choose the wrong magnetic order in a metal."], "caution": "The crystal's structure or ground state is in some doubt; see the notes after the results.", "structure": {"cell": {"a": 6.034, "c": 7.488}, "sites": [["Ra", "1a", 0, 0, 0], ["Ra", "2d", "1/3", "2/3", 0.3278], ["Eu", "1b", 0, 0, 0.5], ["Ta", "2d", "1/3", "2/3", 0.8368], ["O", "3e", 0.5, 0, 0], ["O", "6i", 0.1803, 0.8197, 0.6934]], "relaxed_in": "r²SCAN", "starting_structure": "a guess, made by putting other elements into another crystal's structure, with its cell estimated from like compounds, by learned potentials and a fit to DFT's volumes"}, "values": {"sites": {"Ra1": {"Vzz_1e21_V_per_m2": 4.58, "asymmetry": 0.0}, "Ra2": {"Vzz_1e21_V_per_m2": 1.52, "asymmetry": 0.0}, "Eu": {"Vzz_1e21_V_per_m2": -9.01, "asymmetry": 0.0, "isotope": "151Eu", "quadrupole_coupling_size_MHz": 197, "highest_NQR_line_MHz": 59.0}, "Ta": {"Vzz_1e21_V_per_m2": 4.7, "asymmetry": 0.0, "isotope": "181Ta", "quadrupole_coupling_size_MHz": 360, "highest_NQR_line_MHz": 77.2}, "O1": {"Vzz_1e21_V_per_m2": 2.57, "asymmetry": 0.16, "Vzz_axis": "at 21° to its shortest bond (to Ta)", "isotope": "17O", "quadrupole_coupling_size_MHz": 1.59, "highest_NQR_line_MHz": 0.476}, "O2": {"Vzz_1e21_V_per_m2": -1.04, "asymmetry": 0.04, "Vzz_axis": "at 15° to its shortest bond (to Ta)", "isotope": "17O", "quadrupole_coupling_size_MHz": 0.642, "highest_NQR_line_MHz": 0.193}}}, "ground_state": {"method": "r²SCAN", "program": "dft", "energy_above_hull_meV_per_atom": 0, "magnetic_order": "ferromagnetic", "kind_of_order_is_decided_in_this_method": false}, "notes_on_the_results": {"notes": ["By Löwdin's projections, O1's p orbital along the axis of Vzz holds 1.64 electrons, and the two across it 1.69 each on average; O2's p orbital along the axis of Vzz holds 1.64 electrons, and the two across it 1.65 each on average. These counts move charge from anions to cations, so they compare only between sites with like neighbours, and to about 0.03 electron. In our tests an imbalance of under 0.2 electron followed the gradient poorly.", "At Ra1, Ra2, Eu and Ta, a coarser mesh of k-points may change the gradient by up to a quarter, or by 0.04 × 10²¹ V/m² where it is small.", "The remaining notes are on the crystal's structure and ground state.", "The magnetic order is undecided, since the lowest states are too close to rank with confidence.", "r²SCAN puts europium's filled 4f states too high, which often closes a gap, and then makes its magnetic order unreliable. In that functional the crystal's electrons nearly fill whole bands, so the real one may well be a semiconductor.", "Spin–orbit coupling takes the ground state's density of states at the Fermi level from 0.17 to 0.04 per eV per atom."]}, "run_times": {"this_property": ["r²SCAN single point with electric field gradients, 2 runs (15 atoms, spin-polarised): 57 s (448 k-points) and 2.5 min (972 k-points) on 16 vCPUs (Intel Xeon).", "r²SCAN single point (15 atoms, 8×8×8 k-mesh, spin-polarised): 87 s on 16 vCPUs (Intel Xeon).", "Together these used 78 vCPU-minutes."]}}